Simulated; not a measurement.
{"formula": "Cu2CdSiTeS3", "space_group": "Cm", "property": "Seebeck coefficient against doping and temperature", "of": {"carriers": "electrons"}, "method": {"name": "Boltzmann equation at a constant relaxation time, on r²SCAN's bands with spin–orbit coupling", "program": "The DFT code and BoltzTraP2 26.3.1", "known_error": "In our only tests with gaps over 1 eV in r²SCAN, on three oxides and TiCoSb, whose gaps reach 2.2 eV, it fell short of all 14 measured coefficients, typically by a third."}, "notes": ["BoltzTraP2 interpolated the bands from 573 k-points that symmetry leaves distinct, and misses further points near the edges by about 1 meV.", "Each mass is that of one parabolic band with as many electrons and the same conductivity or Seebeck coefficient. Those are of the electrons alone, and count the undoped crystal's own among them.", "The values without an axis are for grains of all orientations side by side. In so low a symmetry the axes are the conductivity's principal ones, which are found anew at each doping and temperature.", "While one sign of carrier conducts, the coefficient depends on how the relaxation time changes with energy, and not on its length. The second set of values has scattering in proportion to the density of states, which in doped crystals missed measurements by more, nearly always falling short, and sometimes had the wrong sign.", "Doping only moves the Fermi level in the static crystal's bands, which is crude at 10²¹ per cm³. Phonon drag and polarons are left out, and whether the crystal can be so doped or so heated isn't calculated.", "The remaining notes are on the crystal's structure and ground state.", "r²SCAN puts Cu's and Ag's filled d levels too high, so such a compound's gap is typically 0.6 to 1.1 eV too narrow, and can close."], "caution": "Some of these results are doubtful; see the notes after them.", "values": {"net_doping_per_cm3": [1e+18, 1e+19, 1e+20, 1e+21], "seebeck_coefficient_microvolt_per_K": {"300 K": [-292, -122, -49, null], "600 K": [-392, -207, -96, null], "900 K": [-461, -279, -142, null]}, "seebeck_coefficient_with_scattering_by_density_of_states_microvolt_per_K": {"300 K": [-238, -78, 8, null], "600 K": [-325, -140, -11, null], "900 K": [-378, -189, -39, null]}, "seebeck_coefficient_by_axis_microvolt_per_K": {"best conducting": {"300 K": [-296, -126, -56, null], "600 K": [-402, -218, -110, null], "900 K": [-474, -298, -161, null]}, "second": {"300 K": [-290, -120, -44, null], "600 K": [-389, -203, -87, null], "900 K": [-455, -270, -129, null]}, "third": {"300 K": [-290, -118, -41, null], "600 K": [-384, -197, -82, null], "900 K": [-446, -262, -121, null]}}, "conductivity_over_relaxation_time_1e18_per_ohm_m_s": {"300 K": [0.13, 1.2, 8.8, null], "600 K": [0.11, 1.1, 8.5, null], "900 K": [0.1, 0.97, 8.1, null]}, "conductivity_over_relaxation_time_by_axis_1e18_per_ohm_m_s": {"best conducting": {"300 K": [0.14, 1.3, 12, null], "600 K": [0.13, 1.3, 11, null], "900 K": [0.13, 1.2, 11, null]}, "second": {"300 K": [0.13, 1.2, 8.3, null], "600 K": [0.11, 1.1, 7.8, null], "900 K": [0.098, 0.93, 7.2, null]}, "third": {"300 K": [0.11, 1.0, 6.6, null], "600 K": [0.098, 0.92, 6.2, null], "900 K": [0.084, 0.78, 5.7, null]}}, "undoped_seebeck_coefficient_microvolt_per_K": {"600 K": -521, "900 K": -363}, "undoped_seebeck_coefficient_with_scattering_by_density_of_states_microvolt_per_K": {"600 K": -828, "900 K": -540}, "undoped_seebeck_coefficient_by_axis_microvolt_per_K": {"best conducting": {"600 K": -306, "900 K": -246}, "second": {"600 K": -672, "900 K": -470}, "third": {"600 K": -709, "900 K": -448}}, "undoped_conductivity_over_relaxation_time_1e18_per_ohm_m_s": {"600 K": 0.00035, "900 K": 0.017}, "undoped_conductivity_over_relaxation_time_by_axis_1e18_per_ohm_m_s": {"best conducting": {"600 K": 0.00046, "900 K": 0.024}, "second": {"600 K": 0.00032, "900 K": 0.015}, "third": {"600 K": 0.00028, "900 K": 0.013}}, "undoped_carriers_of_each_sign_per_cm3": {"600 K": 2500000000000000.0, "900 K": 1.4e+17}, "fermi_level_above_the_conduction_band_bottom_eV": {"300 K": [-0.02, 0.07, 0.29, null], "600 K": [-0.1, 0.03, 0.26, null], "900 K": [-0.21, -0.02, 0.23, null]}, "conductivity_mass_in_electron_masses": {"300 K": [0.22, 0.24, 0.32, null], "600 K": [0.25, 0.26, 0.33, null], "900 K": [0.28, 0.29, 0.35, null]}, "seebeck_mass_in_electron_masses": {"300 K": [0.21, 0.21, 0.35, null], "600 K": [0.23, 0.24, 0.37, null], "900 K": [0.28, 0.29, 0.41, null]}, "highest_power_factor_over_relaxation_time_1e10_W_per_m_K2_s": {"300 K": 2.8, "600 K": 11, "900 K": 23}, "doping_at_that_power_factor_per_cm3": {"300 K": 3e+20, "600 K": 4e+20, "900 K": 5e+20}, "seebeck_coefficient_at_that_power_factor_microvolt_per_K": {"300 K": -36, "600 K": -61, "900 K": -86}, "with_a_coefficient_of_at_least_100_microvolt_per_K": {"highest_power_factor_over_relaxation_time_1e10_W_per_m_K2_s": {"300 K": 1.8, "600 K": 7.3, "900 K": 22}, "doping_at_that_power_factor_per_cm3": {"300 K": 8e+18, "600 K": 8e+19, "900 K": 3e+20}, "seebeck_coefficient_at_that_power_factor_microvolt_per_K": {"300 K": -134, "600 K": -101, "900 K": -101}}, "gap_of_these_bands_eV": 1.02}, "structure": {"cell": {"a": 7.997, "b": 7.938, "c": 6.551, "beta": 125.76}, "sites": [["Cu", "4b", 0, 0.2243, 0], ["Cd", "2a", 0.4897, 0, 0.4568], ["Si", "2a", 0.9613, 0, 0.4619], ["Te", "2a", 0.3454, 0, 0.7517], ["S", "2a", 0.8821, 0, 0.7249], ["S", "4b", 0.3495, 0.2834, 0.2149]], "relaxed_in": "r²SCAN", "starting_structure": "a calculated one from the Open Quantum Materials Database"}, "ground_state": {"method": "r²SCAN", "program": "dft", "energy_above_hull_meV_per_atom": 58, "magnetic_order": "none"}, "notes_on_the_results": {"notes": ["The bands have a gap of 1.02 eV, against a gap of 1.02 eV without spin–orbit coupling.", "Within 0.3 eV of their bottom, the conduction bands have minima at Γ (one valley) and at the zone-boundary point k = (0, 1, 0) (one valley, 0.27 eV higher). Here k is in the reciprocal axes of the conventional cell. Valleys with a barrier of under 15 meV between them count as one.", "The undoped values hang on the gap, and the coefficient above all on the assumption that electrons and holes have the same relaxation time. At 600 K they hold only for a perfect crystal, since a real one's defects can outnumber so few carriers. At 600 K the coefficient can be tens of μV/K off, since the sums count no state over 18 kT from the Fermi level. At 300 K the gap is too wide for the sums to give them.", "A null Seebeck coefficient at one doping is where the Fermi level would lie over 0.5 eV beyond the gap, which wasn't calculated.", "The highest power factor is sought among the dopings of 10¹⁷ to 10²¹ per cm³ that give the coefficient the carriers' own sign, and leave the Fermi level within 0.5 eV of the gap. At 600 and 900 K it is still rising at one of those limits. At 300, 600 and 900 K its coefficient is under 100 μV/K in size, so the carriers' own conduction of heat would leave a poor thermoelectric."]}, "run_times": {"this_property": ["r²SCAN+SOC single point with band energies, 4 runs (8 atoms, 60 k-points): from 13 s (bands at 5 k-points) to 53 s (bands at 263 k-points) on 16 vCPUs (AMD EPYC), summing to 2.2 min.", "BoltzTraP2, band interpolation and Boltzmann transport (8 atoms, 14 bands, 573 irreducible k-points): 31 s on 4 vCPUs (AMD EPYC).", "BoltzTraP2, band interpolation and search for valleys (8 atoms, 14 bands, 573 irreducible k-points): 26 s on 4 vCPUs (AMD EPYC).", "Together these used 39 vCPU-minutes."]}}